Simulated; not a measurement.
{"formula": "Ga2SeO6", "space_group": "P4_2/mnm", "property": "refractive index and optical absorption", "method": {"name": "r²SCAN by independent particles, moved to HSE06's gap, without excitons, local fields, phonons or spin–orbit coupling", "program": "dft", "known_error": "In our tests on 54 crystals with direct gaps over 1.2 eV, it missed the refractive index measured below the gap by 3% on average, while Abbe numbers were about a quarter too high, and absorption near the edge was often only half the measured."}, "notes": ["The onsets share the error of HSE06's gap. In our tests on 31 oxides and halides of Zn, Cd, Ga, In, Ge, Sn or Sb, HSE06's gap was nearly always narrower than the measured one, by 0.55 eV on average."], "caution": "Some of these results are doubtful; see the notes after them.", "values": {"refractive_index_at_long_wavelengths": 2.0, "electronic_permittivity": 4.0, "refractive_index_at_589_nm": 2.05, "refractive_index_at_589_nm_by_polarisation": {"across c": 2.03, "along c": 2.09}, "birefringence_at_long_wavelengths": 0.068, "birefringence_at_589_nm": 0.055, "abbe_number": null, "onset_of_direct_absorption_at_1_per_μm_eV": 3.12, "onset_above_band_gap_eV": 0.77, "onset_of_direct_absorption_at_10_per_μm_eV": 4.51, "direct_absorption_at_589_nm_per_μm": 0, "efficiency_of_an_ideal_solar_cell_0.5_μm_thick_by_direct_absorption_percent": 3.1}, "structure": {"cell": {"a": 4.462, "c": 8.696}, "sites": [["Ga", "4e", 0, 0, 0.3349], ["Se", "2a", 0, 0, 0], ["O", "4f", 0.2893, 0.2893, 0], ["O", "8j", 0.3122, 0.3122, 0.3443]], "relaxed_in": "r²SCAN", "starting_structure": "a calculated one from the Open Quantum Materials Database"}, "ground_state": {"method": "r²SCAN", "program": "dft", "energy_above_hull_meV_per_atom": 60, "magnetic_order": "none"}, "notes_on_the_results": {"notes": ["Every transition is moved up by 1.27 eV, which makes the least direct gap 2.35 eV, as in HSE06. That is also its band gap.", "The transition across r²SCAN's least direct gap, at Γ, is forbidden or nearly so: its Kane energy 2|p|²/m is under 0.01 eV. The first transition at that point whose mean Kane energy is 1 eV or more lies 0.75 eV higher.", "Direct absorption that is under 1 per μm, but can still matter in a thick piece, begins at the least direct gap of 2.35 eV.", "Some polarisation reaches 1 per μm at 3.10 eV, and at 3.87 eV all of them do, a spread of 0.76 eV. By axis, it is first reached at 3.10 eV across c and 3.87 eV along c.", "Up to 9 eV, the mean ε₂, smoothed by 0.1 eV, has peaks of 1.9 at 5.3 eV and 1.6 at 7.8 eV.", "The mean index rises by 0.0453 from 656 to 486 nm, for an Abbe number of 23.2, which doesn't count, since the crystal absorbs at or near those wavelengths.", "Sunlight (AM1.5G) offers 8.2 mA/cm² above the band gap of 2.35 eV, of which a film 500 nm thick on a mirror, with no reflection at its front, absorbs 1.7. With only the radiative loss of a perfect absorber with that gap, a film's efficiency would be 3.1%. That is as uncertain as the absorption near the edge.", "The shift exceeds the gap that it corrects, so the strength of the absorption near the edge is uncertain.", "The remaining notes are on the crystal's structure and ground state.", "At its size, the gap in r²SCAN is typically 20 to 40% too narrow, by our tests, and can be under half the real one."]}, "run_times": {"this_property": ["HSE06 single point with band energies (18 atoms, 108 k-points, bands at 1 k-point): 25 s on 16 vCPUs (AMD EPYC).", "r²SCAN single point with independent-particle optics (18 atoms, 100 k-points, 50-point k-mesh for the optics, 122 bands, k·p interpolation between the k-points): 31 s on 4 vCPUs (AMD EPYC).", "r²SCAN single point with independent-particle optics (18 atoms, 100 k-points, 1 k-point for the optics, 23 empty bands): 12 s on 4 vCPUs (AMD EPYC).", "Together these used 9.5 vCPU-minutes."]}}